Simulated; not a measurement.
{"formula": "La4CoO8", "space_group": "C2/c", "property": "effective masses", "method": {"name": "r²SCAN+U without spin–orbit coupling or phonons, as the bare bands' conductivity masses, averaged over each edge's carriers at 300 K", "program": "The DFT code and BoltzTraP2 26.3.1"}, "notes": ["A carrier's mass is the harmonic mean over directions.", "The distance to the next band is the least at one k-point, among the states within 0.1 eV of the edge.", "A density-of-states mass is that of one band with both spins which would hold as many carriers.", "The moments are held in their order, which a real crystal may have lost at 300 K. Another order, even of nearly the same energy, can halve or double a heavy mass.", "These masses can depend strongly on the U, and with the same U two codes differed by a quarter in one of our tests. Real carriers in such a crystal may hop as small polarons, which are left out.", "Coordinates of k are in the reciprocal axes of the conventional cell.", "The remaining notes are on the crystal's structure and ground state.", "In our tests on oxides, the gap in r²SCAN with a U missed measured ones by 0.5 eV on average, and was about as often too wide as too narrow.", "r²SCAN+U can choose the wrong magnetic order, or give one to a crystal that really has none."], "caution": "Some of these results are doubtful; see the notes after them.", "structure": {"cell": {"a": 7.537, "b": 7.539, "c": 13.313, "beta": 106.32}, "sites": [["La", "8f", 0.1869, 0.1243, 0.1159], ["La", "8f", 0.1939, 0.3868, 0.617], ["Co", "4e", 0, 0.3729, 0.25], ["O", "4e", 0, 0.1311, 0.25], ["O", "4e", 0, 0.6143, 0.25], ["O", "8f", 0.0727, 0.3713, 0.4094], ["O", "8f", 0.1209, 0.102, 0.9386], ["O", "8f", 0.2437, 0.3719, 0.2541]], "relaxed_in": "r²SCAN+U (U = 2.3 eV on Co)", "starting_structure": "a calculated one from the Alexandria database"}, "values": {"electron_mass_mₑ": 3.0, "electron_masses_by_direction_mₑ": {"normal to the ab plane": 1.4, "along a": 7.0, "along b": 7.1}, "electron_density_of_states_mass_mₑ": 2.2, "effective_density_of_conduction_states_at_300_K_per_cm3": 8e+19, "conduction_bottom_at": "Γ", "distance_to_the_next_conduction_band_of_its_spin_eV": 0.04, "distance_to_the_conduction_bottom_of_the_other_spin_eV": 0.18, "hole_mass_mₑ": 4.1, "hole_masses_by_direction_mₑ": {"at 3° from c": 3.1, "at 3° from the normal to the bc plane": 4.8, "along b": 5.0}, "hole_density_of_states_mass_mₑ": 5.9, "effective_density_of_valence_states_at_300_K_per_cm3": 3.6e+20, "valence_top_at": "near k = (0.41, 0.4, −0.2)", "distance_to_the_next_valence_band_of_its_spin_eV": 0.12, "distance_to_the_valence_top_of_the_other_spin_eV": 0.03}, "ground_state": {"method": "r²SCAN+U", "program": "dft", "energy_above_hull_meV_per_atom": 63, "magnetic_order": "ferromagnetic", "kind_of_order_is_decided_in_this_method": false}, "notes_on_the_results": {"notes": ["HSE06 puts the conduction bottom at zone-boundary point k = (0, 0, 0.5), so the electrons' masses may differ from these.", "The gap of these bands, 1.47 eV, is well under HSE06's, 2.66, but HSE06 can overstate the gaps of such compounds, so either may be the nearer.", "The remaining notes are on the crystal's structure and ground state.", "The crystal's relaxation began in space group I4_1/amd with 26 atoms in the primitive cell, and didn't keep that symmetry.", "The magnetic order is undecided, since the lowest states are too close to rank with confidence.", "The gap depends on the order: in r²SCAN+U and on the same k-points, another state, with opposed spins and no net moment, has a gap that is 0.14 eV wider."], "on_the_method": {"known_error": "We have no test on magnets or on bands as narrow as its electrons' and holes', whose masses depend strongly on the functional and the U, and whose real carriers often hop as small polarons."}}, "run_times": {"this_property": ["r²SCAN+U single point with band energies, 6 runs (26 atoms, 120 k-points, spin-polarised): from 31 s (bands at 1 k-point) to 2.4 min (bands at 320 k-points) on 16 vCPUs (AMD EPYC), summing to 8.9 min.", "BoltzTraP2, band interpolation and Boltzmann transport (26 atoms, 20 bands, 551 irreducible k-points): 8 s on 4 vCPUs (AMD EPYC).", "Together these used 2.4 vCPU-hours."]}}